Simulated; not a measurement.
{"formula": "Li5NbO5", "space_group": "C2/c", "property": "elastic stiffness", "method": {"name": "r²SCAN, from the stresses under strains of about 1% with the atoms relaxed, at 0 K", "program": "dft", "known_error": "In our tests of r²SCAN on semiconductors and insulators without moments, the bulk modulus was typically 6% from the measured one (167 crystals), and the shear modulus 4%, mostly too high (57)."}, "notes": ["The constants are the independent ones, in Voigt's notation, with x along a and y in the plane of a and b.", "The first three moduli are a polycrystal's, as Hill's means of Reuss's and Voigt's bounds, and they give the sound speeds and the Debye temperature. The hydrostatic bulk modulus is a single crystal's, in the limit of zero pressure. The minimum conductivity is Cahill's estimate of what vibrations alone would carry in the same solid fully disordered, at high temperature, and isn't the crystal's.", "An elastically stable crystal can still have unstable vibrations.", "The remaining notes are on the crystal's structure and ground state.", "In a wide-gap oxide of Ti, V, Nb, Ta, Mo or W, the gap in r²SCAN is typically 0 to 15% below the measured edge of absorption, by our tests."], "caution": "The crystal's structure or ground state is in some doubt; see the notes after the results.", "structure": {"cell": {"a": 5.66, "b": 9.209, "c": 8.948, "beta": 104.25}, "sites": [["Li", "4e", 0, 0.1694, 0.25], ["Li", "8f", 0.1243, 0.3253, 0.0598], ["Li", "8f", 0.1583, 0.1138, 0.5422], ["Nb", "4e", 0, 0.5872, 0.25], ["O", "4e", 0, 0.3852, 0.25], ["O", "8f", 0.1584, 0.3306, 0.6064], ["O", "8f", 0.1863, 0.1123, 0.0878]], "relaxed_in": "r²SCAN", "starting_structure": "a calculated one from the Alexandria database"}, "values": {"bulk_modulus_GPa": 81.9, "shear_modulus_GPa": 47.1, "young_modulus_GPa": 119, "poisson_ratio": 0.26, "elastically_stable": true, "elastic_constants_GPa": {"C11": 183, "C12": 61.3, "C13": 29.8, "C22": 112, "C23": 61.8, "C33": 140, "C44": 62.4, "C55": 41.5, "C66": 52.5, "C15": 7.1, "C25": 1.2, "C35": -2.3, "C46": 14.1}, "density_g_per_cm3": 3.05, "hydrostatic_bulk_modulus_GPa": 81.3, "bulk_modulus_bounds_GPa": [81.3, 82.4], "shear_modulus_bounds_GPa": [44.0, 50.1], "universal_anisotropy_index": 0.71, "bulk_over_shear_modulus": 1.74, "young_moduli_along_x_y_z_GPa": [149, 71.8, 106], "linear_compressibilities_along_x_y_z_per_TPa": [3.16, 4.81, 4.33], "longitudinal_sound_speed_km_per_s": 6.89, "transverse_sound_speed_km_per_s": 3.93, "mean_sound_speed_km_per_s": 4.37, "debye_temperature_K": 598, "minimum_lattice_thermal_conductivity_W_per_m_K": 1.7}, "ground_state": {"method": "r²SCAN", "program": "dft", "energy_above_hull_meV_per_atom": 32, "magnetic_order": "none"}, "notes_on_the_results": {"notes": ["The remaining notes are on the crystal's structure and ground state.", "Another structure of this formula, one from the Materials Project in space group C2/m, lies 22 meV per atom below the crystal."]}, "run_times": {"this_property": ["r²SCAN relaxation in a fixed cell for the elastic constants, 9 runs (22 atoms, 96 k-points): from 9 s (5 steps) to 24 s (6 steps) on 16 vCPUs (AMD EPYC), summing to 2.1 min."]}}